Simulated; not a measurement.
{"formula": "CsLiTlCl3", "space_group": "P2_1/m", "property": "band gap", "method": {"name": "HSE06, without phonons or spin–orbit coupling, but for the values that name the coupling", "program": "dft", "known_error": "In our tests on ten halides of Tl or Pb, HSE06 without spin–orbit coupling missed the measured gap by 0.3 eV on average, either way."}, "notes": ["HSE06's band edges were sought on its k-mesh, at points where the ground state's bands lie at or near their edges, and where its own levels pointed to a narrower gap. So a place that symmetry doesn't fix is usually taken from those bands, and is only rough.", "The change that spin–orbit coupling makes to the gap is from HSE06 made self-consistent with it.", "In our tests on five halides of Tl or Pb, HSE06's gap with the coupling was 0.4 to 1.0 eV narrower than the measured one.", "Coordinates of k are in the reciprocal axes of the conventional cell."], "structure": {"cell": {"a": 9.599, "b": 4.249, "c": 10.018, "beta": 98.19}, "sites": [["Cs", "2e", 0.1976, 0.25, 0.1578], ["Li", "2e", 0.596, 0.25, 0.0898], ["Tl", "2e", 0.178, 0.25, 0.6326], ["Cl", "2e", 0.5035, 0.25, 0.8548], ["Cl", "2e", 0.8377, 0.25, 0.1219], ["Cl", "2e", 0.868, 0.25, 0.5963]], "relaxed_in": "r²SCAN+rVV10", "starting_structure": "a calculated one from the Alexandria database"}, "values": {"band_gap_eV": 4.71, "gap_type": "indirect, but nearly direct", "valence_top_at": "near k = (0, 0.16, 0)", "conduction_bottom_at": "zone-boundary point k = (0.5, 0, −0.5)", "least_direct_gap_eV": 4.72, "least_direct_gap_at": "zone-boundary point k = (0.5, 0, −0.5)", "band_gap_with_spin_orbit_eV": 4.54, "least_direct_gap_with_spin_orbit_eV": 4.55}, "ground_state": {"method": "r²SCAN+rVV10", "program": "dft", "energy_above_hull_meV_per_atom": 53, "band_gap_eV": 4.13, "band_gap_with_spin_orbit_eV": 3.95, "magnetic_order": "none"}, "run_times": {"this_property": ["HSE06 single point with band energies, 2 runs (12 atoms, 12 k-points): 14 s (bands at 2 k-points) and 15 s (bands at 6 k-points) on 16 vCPUs (Intel Xeon).", "HSE06+SOC single point with band energies (12 atoms, 12 k-points, bands at 2 k-points): 64 s on 16 vCPUs (Intel Xeon).", "Together these used 25 vCPU-minutes."]}}